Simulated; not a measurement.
{"formula": "BaPbO3", "space_group": "Imma", "property": "band gap under pressure", "method": {"name": "r²SCAN, from cells of slightly less and more volume with the shape and atoms relaxed, at 0 K", "program": "dft", "known_error": "In our tests of r²SCAN on nine mostly stiff crystals without moments, the gap's dE/d ln V was on average 1.0 eV from the measured one and its dE/dP 7 meV per GPa, though a soft crystal's error per GPa can be many times that."}, "notes": ["The slopes leave out spin–orbit coupling, which can change them."], "caution": "Some of these results are doubtful; see the notes after them.", "structure": {"cell": {"a": 6.047, "b": 8.537, "c": 6.118}, "sites": [["Ba", "4e", 0, 0.25, 0.4953], ["Pb", "4a", 0, 0, 0], ["O", "4e", 0, 0.25, 0.9352], ["O", "8g", 0.25, 0.036, 0.25]], "relaxed_in": "r²SCAN", "starting_structure": "a measured one from the Crystallography Open Database"}, "values": {"gap_slope_with_pressure_meV_per_GPa": 5.7, "gap_slope_with_log_volume_eV": -0.67, "least_direct_gap_slope_with_log_volume_eV": -0.67, "hydrostatic_bulk_modulus_GPa": 118}, "ground_state": {"method": "r²SCAN", "program": "dft", "energy_above_hull_meV_per_atom": 0, "band_gap_eV": 0.29, "band_gap_with_spin_orbit_eV": 0.27, "magnetic_order": "none"}, "notes_on_the_results": {"notes": ["With 1% less and more volume (steps of 0.01 in ln V), and the shape and atoms relaxed, the pressure changes by +1.21 and −1.15 GPa, which is a bulk modulus of 118 GPa. Each 1% of volume changes a by 0.35%, b by 0.37% and c by 0.28%.", "The r²SCAN gap changes by +8 meV when squeezed and by −5 meV when stretched, so dE/d ln V is −0.67 eV and dE/dP is 5.7 meV per GPa.", "The gap stays direct, so the least direct gap has nearly the same slope.", "A slope of under 1 eV in the volume is within the method's error, so even its sign is unsure.", "The remaining notes are on the crystal's structure and ground state.", "In r²SCAN, a gap as narrow as this crystal's is often half the real one, or less."]}, "run_times": {"this_property": ["r²SCAN relaxation in a fixed cell, 6 runs (10 atoms, 6×6×6 k-mesh): from 7 s (1 step) to 12 s (4 steps) on 16 vCPUs (AMD EPYC), summing to 57 s.", "r²SCAN single point with band energies, 2 runs (10 atoms, 5×5×5 k-mesh, bands at 153 k-points): 9 s each on 16 vCPUs (AMD EPYC).", "Together these used 20 vCPU-minutes."]}}